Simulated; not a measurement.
{"formula": "Mg3Pd", "space_group": "P6_3cm", "property": "plasma frequency and Fermi velocity", "method": {"name": "r²SCAN", "program": "The DFT code and BoltzTraP2 26.3.1", "known_error": "In our tests on 28 metals, its plasma frequencies missed the measured ones by 13% in the median and were mostly too high, most of all in the magnets Fe and FeSn, at 1.7 and 2.6 times the measured."}, "notes": ["BoltzTraP2 interpolated the bands from 4784 irreducible k-points. The sums over the Fermi surface are at 300 K, without spin–orbit coupling. The plasma frequency is Drude's, unscreened. All electrons are taken to have one mean free path λ, which isn't calculated. Correlations that make electrons heavier are left out."], "structure": {"cell": {"a": 7.957, "c": 8.398}, "sites": [["Mg", "2a", 0, 0, 0], ["Mg", "4b", "1/3", "2/3", 0.1222], ["Mg", "6c", 0.2795, 0, 0.243], ["Mg", "6c", 0.3771, 0, 0.9003], ["Pd", "6c", 0.3279, 0, 0.5721]], "relaxed_in": "r²SCAN", "starting_structure": "a measured one from the Crystallography Open Database"}, "values": {"plasma_frequency_eV": 5.35, "rms_fermi_velocity_1e5_m_per_s": 7.03, "resistivity_times_mean_free_path_1e-16_ohm_m2": 13.1, "lowest_plasma_frequency_eV": 5.29, "highest_plasma_frequency_eV": 5.48, "resistivity_times_mean_free_path_along_best_axis_1e-16_ohm_m2": 11.9, "resistivity_times_mean_free_path_along_worst_axis_1e-16_ohm_m2": 13.7}, "ground_state": {"method": "r²SCAN", "program": "dft", "energy_above_hull_meV_per_atom": 3, "magnetic_order": "none"}, "notes_on_the_results": {"notes": ["The plasma frequency is 5.29 eV in the ab plane and 5.48 along c, with a root mean square of 5.35. On their own k-mesh, these sums have 0.43 states per eV and atom at the Fermi level.", "The resistivity times λ is 13.7 × 10⁻¹⁶ Ω m² in the ab plane and 11.9 along c, with a harmonic mean of 13.1."]}, "run_times": {"this_property": ["r²SCAN single point with band energies, 20 runs (24 atoms, 5×5×5 k-mesh): from 21 s (bands at 28 k-points) to 2.9 min (bands at 798 k-points) on 16 vCPUs, summing to 37 min.", "BoltzTraP2, band interpolation and Boltzmann transport, 6 runs (24 atoms): from 4 s (9 bands, 28 irreducible k-points) to 31 s (10 bands, 1,728 irreducible k-points) on 4 vCPUs (AMD EPYC), summing to 69 s.", "BoltzTraP2, band interpolation and Boltzmann transport (24 atoms, 10 bands, 4,784 irreducible k-points): 3.1 min on 32 vCPUs (AMD EPYC).", "Together these used 11 vCPU-hours."]}}